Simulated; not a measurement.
{"formula": "RbAg2YCl6", "space_group": "R3", "property": "refractive index and optical absorption", "method": {"name": "r²SCAN+rVV10 by independent particles, moved to HSE06's gap, without excitons, local fields, phonons or spin–orbit coupling", "program": "dft", "known_error": "In our tests on 54 crystals with direct gaps over 1.2 eV, it missed the refractive index measured below the gap by 3% on average, while Abbe numbers were about a quarter too high, and absorption near the edge was often only half the measured."}, "notes": ["The onsets share the error of HSE06's gap. In our tests on 80 compounds of Cu or Ag, HSE06 missed the measured gap by 0.35 eV on average, and was usually too narrow.", "Coordinates of k are in the reciprocal axes of the conventional cell.", "The remaining notes are on the crystal's structure and ground state.", "r²SCAN+rVV10 puts Cu's and Ag's filled d levels too high, so such a compound's gap is typically 1 to 2 eV too narrow, and can close."], "values": {"refractive_index_at_long_wavelengths": 1.79, "electronic_permittivity": 3.22, "refractive_index_at_589_nm": 1.83, "refractive_index_at_589_nm_by_polarisation": {"across c": 1.82, "along c": 1.83}, "birefringence_at_long_wavelengths": 0.006, "birefringence_at_589_nm": 0.007, "abbe_number": 33, "onset_of_direct_absorption_at_1_per_μm_eV": 4.83, "onset_above_band_gap_eV": 0.9, "onset_of_direct_absorption_at_10_per_μm_eV": 5.02, "direct_absorption_at_589_nm_per_μm": 0, "efficiency_of_an_ideal_solar_cell_0.5_μm_thick_by_direct_absorption_percent": 0.0}, "structure": {"cell": {"a": 7.002, "c": 19.203}, "sites": [["Rb", "3a", 0, 0, 0], ["Ag", "3a", 0, 0, 0.1974], ["Ag", "3a", 0, 0, 0.7209], ["Y", "3a", 0, 0, 0.529], ["Cl", "9b", 0.0051, 0.3279, 0.4577], ["Cl", "9b", 0.1013, 0.7574, 0.2846]], "relaxed_in": "r²SCAN+rVV10", "starting_structure": "a calculated one from the Alexandria database"}, "ground_state": {"method": "r²SCAN+rVV10", "program": "dft", "energy_above_hull_meV_per_atom": 51, "magnetic_order": "none"}, "notes_on_the_results": {"notes": ["Every transition is moved up by 1.02 eV, which makes the least direct gap 3.98 eV, as in HSE06. The band gap in HSE06 is 3.93 eV, and without phonons nothing is absorbed between the two.", "The transition across r²SCAN+rVV10's least direct gap, at a point near k = (0, 0, 0.04), is weak: its Kane energy 2|p|²/m is 0.03 eV, as a mean over polarisations (0.04 across c and 0.00 along c). That is summed over the 2 transitions within about 0.03 eV of the lowest. The first transition at that point whose mean Kane energy is 1 eV or more lies 1.51 eV higher.", "Direct absorption that is under 1 per μm, but can still matter in a thick piece, begins at the least direct gap of 3.98 eV.", "The polarisations' onsets lie close together: their spread, from where one reaches 1 per μm to where all do, is 0.06 eV.", "Up to 11 eV, the mean ε₂, smoothed by 0.1 eV, has peaks of 1.3 at 5.5 eV and 4.0 at 9.3 eV."]}, "run_times": {"this_property": ["HSE06 single point with band energies (10 atoms, 50 k-points, bands at 3 k-points): 47 s on 16 vCPUs (Intel Xeon).", "r²SCAN+rVV10 single point with independent-particle optics (10 atoms, 4×4×4 k-mesh, 104 bands, k·p interpolation between the k-points): 52 s on 4 vCPUs (Intel Xeon).", "r²SCAN+rVV10 single point with independent-particle optics (10 atoms, 4×4×4 k-mesh, 1 k-point for the optics, 27 empty bands): 65 s on 4 vCPUs (Intel Xeon).", "Together these used 20 vCPU-minutes."]}}